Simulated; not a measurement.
{"formula": "K2CuP2O7", "space_group": "Pnma", "property": "band gap", "method": {"name": "HSE06, without phonons or spin–orbit coupling", "program": "dft", "known_error": "In our tests on nine magnetic oxides of copper, HSE06's gap was always wider than the measured one, by 1.4 eV on average."}, "notes": ["Whether the gap is direct is judged in the zone of the magnetic cell, which is twice as large as the crystal's primitive cell and folds its bands.", "Excitations within a partly filled d shell can absorb light far below this gap.", "The remaining notes are on the crystal's structure and ground state.", "r²SCAN can choose the wrong magnetic order, or give one to a crystal that really has none."], "structure": {"cell": {"a": 14.209, "b": 5.262, "c": 9.557}, "sites": [["K", "4c", 0.0919, 0.25, 0.1282], ["K", "4c", 0.2908, 0.25, 0.8621], ["Cu", "4c", 0.3353, 0.25, 0.2331], ["P", "4c", 0.0503, 0.25, 0.7702], ["P", "4c", 0.1858, 0.25, 0.5548], ["O", "4c", 0.0765, 0.25, 0.6042], ["O", "4c", 0.1875, 0.25, 0.398], ["O", "4c", 0.4458, 0.25, 0.7179], ["O", "8d", 0.0966, 0.0117, 0.8337], ["O", "8d", 0.2288, 0.0082, 0.619]], "relaxed_in": "r²SCAN", "starting_structure": "a calculated one from the Materials Project"}, "values": {"band_gap_eV": 4.29, "gap_type": "indirect", "least_direct_gap_eV": 4.34, "sizes_of_the_largest_moments_within_atomic_spheres_μB": {"Cu": 0.77}}, "ground_state": {"method": "r²SCAN", "program": "dft", "energy_above_hull_meV_per_atom": 0, "band_gap_eV": 2.04, "magnetic_order": "antiferromagnetic"}, "run_times": {"this_property": ["HSE06 single point with band energies (96 atoms, 6 k-points, bands at 2 k-points, spin-polarised): 3.8 min on 32 vCPUs (Intel Xeon)."]}}